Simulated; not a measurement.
{"formula": "YAlO3", "space_group": "Cmcm", "property": "large polarons", "method": {"name": "r²SCAN, by Fröhlich's model and Feynman's solution of it, from the band masses, the Born charges and the vibrations at Γ", "program": "dft", "known_error": "In our tests on six simple semiconductors and halides, the electrons' coupling lay within 20% of the value that follows from measurements in five (listed by Devreese, arXiv:cond-mat/0004497) and was half of it in CuCl (whose measured phonon we took from memory), and holes, edges of d or f bands and compounds of Pb, Bi or Po weren't tested."}, "notes": ["Masses are in electron masses, at the polar phonons' energy from each band edge, and α is the Fröhlich coupling. The model leaves out short-range forces, which can trap a carrier whatever its α.", "The remaining notes are on the crystal's structure and ground state.", "The gap in r²SCAN is typically 20 to 30% too narrow, by our tests."], "caution": "Some of these results are doubtful; see the notes after them.", "structure": {"cell": {"a": 11.502, "b": 6.621, "c": 10.081}, "sites": [["Y", "4a", 0, 0, 0], ["Y", "8e", 0.3309, 0, 0], ["Al", "4c", 0, 0.3917, 0.25], ["Al", "8g", 0.1353, 0.8013, 0.25], ["O", "4c", 0, 0.9286, 0.25], ["O", "8f", 0, 0.3135, 0.0836], ["O", "8g", 0.1293, 0.5346, 0.25], ["O", "16h", 0.1775, 0.156, 0.588]], "relaxed_in": "r²SCAN", "starting_structure": "a calculated one from the Materials Project"}, "values": {"electron_frohlich_coupling": 2.4, "electron_polaron_binding_meV": 154, "electron_polaron_mass_m_e": 0.71, "hole_frohlich_coupling": 4.16, "hole_polaron_binding_meV": 275, "hole_polaron_mass_m_e": 3.7, "mean_longitudinal_polar_phonon_meV": 62}, "ground_state": {"method": "r²SCAN", "program": "dft", "energy_above_hull_meV_per_atom": 76, "magnetic_order": "none"}, "notes_on_the_results": {"notes": ["ε∞ is 3.31 and ε₀ is too large to be sure of, and 1/ε∞ − 1/ε₀, as a mean over directions, is 0.236. The longitudinal polar modes that screen most lie between 32 and 113 meV. One mean stands for them only roughly.", "Electrons, at Γ: the conductivity mass is 0.44, and α uses ⟨√m⟩² = 0.44. Summed over the polar modes, α is 2.40, and with a mean phonon of 62 meV the length √(ħ/2mω) is 11.7 Å. The polaron is bound by 154 meV, and its mass is 0.71.", "Holes, at Γ: the conductivity mass is 1.3, and α uses ⟨√m⟩² = 1.3. Summed over the polar modes, α is 4.16, and with a mean phonon of 62 meV the length √(ħ/2mω) is 6.7 Å. The polaron is bound by 275 meV, and its mass is 3.7.", "The lowest vibration at Γ, at 4i cm⁻¹, is too near zero to tell whether the crystal would distort.", "The remaining notes are on the crystal's structure and ground state.", "The crystal lies 76 meV per atom above another structure of this formula, one from the Materials Project in space group Pnma."]}, "run_times": {"this_property": ["r²SCAN DFPT Γ-point phonons, permittivity and Born charges with their ground state (30 atoms, 24 k-points, further k-points of its own for the field's response): 37 s on 16 vCPUs (AMD EPYC).", "r²SCAN single point with band energies (30 atoms, 24 k-points, bands at 56 k-points): 16 s on 16 vCPUs (Intel Xeon).", "r²SCAN single point with band energies (30 atoms, 24 k-points, bands at 5 k-points): 21 s on 4 vCPUs (Intel Xeon).", "Together these used 16 vCPU-minutes."]}}